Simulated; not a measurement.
{"formula": "InGeTe", "space_group": "R-3m", "property": "one free layer's structure and bands, and the energy to peel it off the crystal", "method": {"name": "r²SCAN+rVV10, with HSE06 for the gap that is marked so", "program": "dft", "known_error": "In our tests its exfoliation energies lay within the wide scatter of measurements for three crystals and 35% under the one measurement for a fourth, the gaps of 11 monolayers were on average a fifth narrower than tunnelling spectra give on a substrate (which itself narrows them), and the ionisation energies of three dichalcogenides were within 0.15 eV of the usual values on a substrate, so that with the narrow gaps their affinities came out 0.4 to 0.6 eV too large, while wide-gap BN's ionisation energy was 1.5 eV too small. Those tests were all without HSE06."}, "notes": ["The layer's other figures leave out spin–orbit coupling.", "The shortest contact between the crystal's layers is Te–Te.", "The layer was relaxed with about 14 Å of vacuum between its images, keeping its symmetry, and wasn't tested for distortions or unstable vibrations. Its cell is converged to about 0.3% by its stress, with any steps made between relaxations in fixed cells.", "The space group and the ground state are the bulk crystal's, as are the sizes of the errors in the later notes, though their warnings about the method hold for the layer too."], "caution": "Some of these results are doubtful; see the notes after them.", "structure": {"free_layer": {"layer_group_in_its_standard_setting": "p-3m1", "cell": {"a": 4.185, "b": 4.185, "gamma": 120.0}, "columns": ["element", "x", "y", "height_Å"], "atoms": [["In", 0.3333, 0.6667, -3.008], ["In", 0.6667, 0.3333, 3.008], ["Ge", 0.3333, 0.6667, -0.388], ["Ge", 0.6667, 0.3333, 0.388], ["Te", 0.0, 0.0, -4.447], ["Te", 0.0, 0.0, 4.447]], "relaxed_in": "r²SCAN+rVV10"}, "bulk_crystal": {"cell": {"a": 4.185, "c": 36.903}, "sites": [["In", "6c", 0, 0, 0.2481], ["Ge", "6c", 0, 0, 0.1771], ["Te", "6c", 0, 0, 0.3794]], "relaxed_in": "r²SCAN+rVV10", "starting_structure": "a calculated one from the Alexandria database"}}, "values": {"exfoliation_energy_meV_per_Å2": 16.0, "exfoliation_energy_meV_per_atom": 40, "layer_band_gap_eV": 0.43, "layer_gap_is_direct": null, "layer_least_direct_gap_eV": 0.47, "layer_least_direct_gap_at": "Γ", "layer_band_gap_hse06_eV": 0.76, "layer_band_gap_with_spin_orbit_eV": 0.34, "layer_ionisation_energy_eV": 5.36, "layer_electron_affinity_eV": 4.93, "layer_magnetic_order": "none", "layer_thickness_between_outermost_nuclei_Å": 8.89, "layer_strain_when_freed_percent": 0.0, "layer_spacing_in_the_crystal_Å": 12.3, "shortest_contact_between_layers_Å": 4.17}, "ground_state": {"method": "r²SCAN+rVV10", "program": "dft", "energy_above_hull_meV_per_atom": 38, "magnetic_order": "none"}, "notes_on_the_results": {"notes": ["The layer's gap comes out indirect, with its valence top at a point 0.1 of the way from Γ to K and its conduction bottom at Γ, but by under 0.1 eV, too little for the method to settle.", "In HSE06, by the DFT code, at the same positions and without spin–orbit coupling, the layer's gap is 0.76 eV, direct or nearly so. The crystal's gap in HSE06 is zero.", "In the DFT code's r²SCAN+rVV10, the layer's gap is 0.34 eV with spin–orbit coupling and 0.43 eV without. The gaps alone don't show whether it has inverted the bands.", "The remaining notes are on the crystal's structure and ground state.", "The ground state's bands, in r²SCAN+rVV10, touch or overlap only slightly, and that functional can close a real gap."]}, "run_times": {"this_property": ["r²SCAN+rVV10 single point, 4 runs (6 atoms, 1,014 k-points): 12 to 33 s each on 16 vCPUs, summing to 76 s.", "r²SCAN+rVV10 single point, 3 runs (6 atoms, cell with vacuum): from 8 s (64 k-points) to 25 s (169 k-points) on 4 vCPUs, summing to 43 s.", "r²SCAN+rVV10 relaxation in a fixed cell, 2 runs (6 atoms, 169 k-points, cell with vacuum, 4 steps): 7 to 9 s each on 16 vCPUs (AMD EPYC).", "r²SCAN+rVV10 single point with band energies, 2 runs (6 atoms, 64 k-points, bands at 72 k-points, cell with vacuum): 6 to 10 s each on 16 vCPUs (AMD EPYC).", "r²SCAN+rVV10 single point with band energies, 2 runs (6 atoms, 64 k-points, bands at 19 k-points, cell with vacuum): 13 s each on 4 vCPUs (AMD EPYC).", "HSE06 single point with band energies, 2 runs (6 atoms): 22 s (100 k-points, bands at 3 k-points) and 45 s (98 k-points, bands at 1 k-point, cell with vacuum) on 16 vCPUs (AMD EPYC).", "r²SCAN+rVV10+SOC single point with band energies, 2 runs (6 atoms, 36 k-points, cell with vacuum): 11 s (bands at 9 k-points) and 16 s (with a search for the band edges over many further k-points) on 16 vCPUs (AMD EPYC).", "Together these used 58 vCPU-minutes."]}}